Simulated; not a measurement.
{"series": "Capture at the levels of v_O–v_Zr in Hf₀.₅Zr₀.₅O₂ in hafnia's polar orthorhombic form, with Hf and Zr in alternate (001) planes", "what_changes": "the charge", "about": "These values are gathered from the members' own records, and the series may have further members that aren't given here. A pair of members is compared in the methods that have both. The methods disagree on it if two put it in opposite orders, each by more than any stated margin, and it's otherwise too close to tell if one is within that margin. Signs are counted likewise. A percentage is null where the mean size is within the margin. Agreement between methods doesn't show that they're right.", "quantities": [{"quantity": "the level above the valence band, in eV", "methods_and_checks": ["DFT, in supercells of 120 to 224 sites, with the screened hybrid HSE06, r²SCAN with 1/ε∞ of exact exchange (DD-r²SCAN), the middle-range hybrid HISS and plain r²SCAN. Each has its own band edges and its own curves, along the line between the two charges' minima. A small v is a vacancy. HSE06's levels passed their lab check, missing 55 measured ones, mostly in Si, Ge and GaN, by 0.13 eV on average (10% of the gap), while HISS's and r²SCAN's failed it. HSE06's differences within a host missed by 0.14 eV, nearly their own mean size, its only three in oxides were about 0.4 eV too shallow, and no gate oxide or silicon nitride was checked."], "members": [{"member": "(0/-1)", "note": "It lies on site 1 of O's 4 kinds (1 Hf and 2 Zr at a mean 2.11 Å in the crystal). -1 is never the stable charge. Its own record has further notes.", "HSE06": 1.68, "DD-r²SCAN": 1.82, "HISS": 2.21, "r²SCAN": 0.65}, {"member": "(-1/-2)", "note": "It lies on site 1 of O's 4 kinds (1 Hf and 2 Zr at a mean 2.11 Å in the crystal). -1 is never the stable charge. Its own record has further notes.", "HSE06": 1.37, "DD-r²SCAN": 1.77, "HISS": 1.93, "r²SCAN": 0.67}, {"member": "(-2/-3)", "note": "It lies on site 1 of O's 4 kinds (1 Hf and 2 Zr at a mean 2.11 Å in the crystal).", "HSE06": 5.05, "DD-r²SCAN": 5.37, "HISS": 5.72, "r²SCAN": 4.17}], "agreement": {"margin": 0.03, "all methods": {"on_each_member's_sign": {"disagree": 0}, "on_each_pair's_order": {"disagree": 0}}, "DD-r²SCAN against HSE06": {"on_each_member's_sign": {"disagree": 0}, "on_each_pair's_order": {"disagree": 0}, "mean_difference": 0.287, "mean_absolute_difference_as_percent_of_the_mean_size": 10.6, "mean_absolute_difference_in_changes_between_members_as_percent_of_their_mean_size": 7.1}, "HISS against HSE06": {"on_each_member's_sign": {"disagree": 0}, "on_each_pair's_order": {"disagree": 0}, "mean_difference": 0.587, "mean_absolute_difference_as_percent_of_the_mean_size": 21.7, "mean_absolute_difference_in_changes_between_members_as_percent_of_their_mean_size": 3.8}, "r²SCAN against HSE06": {"on_each_member's_sign": {"disagree": 0}, "on_each_pair's_order": {"disagree": 0}, "mean_difference": -0.87, "mean_absolute_difference_as_percent_of_the_mean_size": 32.2, "mean_absolute_difference_in_changes_between_members_as_percent_of_their_mean_size": 9.0}}}, {"quantity": "the mean of the two charges' relaxation energies, in eV", "methods_and_checks": ["DFT, in supercells of 120 to 224 sites, with the screened hybrid HSE06, r²SCAN with 1/ε∞ of exact exchange (DD-r²SCAN), the middle-range hybrid HISS and plain r²SCAN. Each has its own band edges and its own curves, along the line between the two charges' minima. A small v is a vacancy. These missed their lab check: 20 in HSE06, mostly in GaN, were too large by 0.17 eV on average (53% of their mean), as an offset and not a factor, though changes within a host were good to 28%."], "members": [{"member": "(0/-1)", "note": "It lies on site 1 of O's 4 kinds (1 Hf and 2 Zr at a mean 2.11 Å in the crystal). -1 is never the stable charge. Its own record has further notes. In r²SCAN the relaxation energy of v_O–v_Zr(0) is from a calculated point that the curves leave out, where the carrier has partly spread.", "HSE06": 3.13, "DD-r²SCAN": 3.28, "HISS": 3.76}, {"member": "(-1/-2)", "note": "It lies on site 1 of O's 4 kinds (1 Hf and 2 Zr at a mean 2.11 Å in the crystal). -1 is never the stable charge. Its own record has further notes.", "HSE06": 1.39, "DD-r²SCAN": 1.45, "HISS": 1.57, "r²SCAN": 1.06}, {"member": "(-2/-3)", "note": "It lies on site 1 of O's 4 kinds (1 Hf and 2 Zr at a mean 2.11 Å in the crystal). r²SCAN's rests on an extended curve.", "HSE06": 1.12, "DD-r²SCAN": 1.17, "HISS": 1.23, "r²SCAN": 1.04}]}, {"quantity": "the classical barrier to capturing an electron, in eV, where the level is in the gap and the curves give one under 2.5", "methods_and_checks": ["DFT, in supercells of 120 to 224 sites, with the screened hybrid HSE06, r²SCAN with 1/ε∞ of exact exchange (DD-r²SCAN), the middle-range hybrid HISS and plain r²SCAN. Each has its own band edges and its own curves, along the line between the two charges' minima. A small v is a vacancy. These missed their lab check: half of 16 in HSE06 were 0.12 to 2.3 eV where the measured activation energy is under 0.09, so a high one doesn't show that the real capture is slow."], "members": [{"member": "(0/-1)", "note": "It lies on site 1 of O's 4 kinds (1 Hf and 2 Zr at a mean 2.11 Å in the crystal). -1 is never the stable charge. Its own record has further notes. HSE06's, HISS's and r²SCAN's rest on an extended curve.", "HSE06": 0.0, "HISS": 0.0, "r²SCAN": 0.01}, {"member": "(-1/-2)", "note": "It lies on site 1 of O's 4 kinds (1 Hf and 2 Zr at a mean 2.11 Å in the crystal). -1 is never the stable charge. Its own record has further notes. HSE06's and r²SCAN's rest on an extended curve."}, {"member": "(-2/-3)", "note": "It lies on site 1 of O's 4 kinds (1 Hf and 2 Zr at a mean 2.11 Å in the crystal).", "HSE06": 0.07, "DD-r²SCAN": 0.01, "HISS": 0.04}]}, {"quantity": "the classical barrier to capturing a hole, in eV, where the level is in the gap and the curves give one under 2.5", "methods_and_checks": ["DFT, in supercells of 120 to 224 sites, with the screened hybrid HSE06, r²SCAN with 1/ε∞ of exact exchange (DD-r²SCAN), the middle-range hybrid HISS and plain r²SCAN. Each has its own band edges and its own curves, along the line between the two charges' minima. A small v is a vacancy. These missed their lab check: half of 16 in HSE06 were 0.12 to 2.3 eV where the measured activation energy is under 0.09, so a high one doesn't show that the real capture is slow."], "members": [{"member": "(0/-1)", "note": "It lies on site 1 of O's 4 kinds (1 Hf and 2 Zr at a mean 2.11 Å in the crystal). -1 is never the stable charge. Its own record has further notes."}, {"member": "(-1/-2)", "note": "It lies on site 1 of O's 4 kinds (1 Hf and 2 Zr at a mean 2.11 Å in the crystal). -1 is never the stable charge. Its own record has further notes. HSE06's, DD-r²SCAN's, HISS's and r²SCAN's rest on an extended curve.", "HSE06": 0.0, "DD-r²SCAN": 0.03, "HISS": 0.04, "r²SCAN": 0.01}, {"member": "(-2/-3)", "note": "It lies on site 1 of O's 4 kinds (1 Hf and 2 Zr at a mean 2.11 Å in the crystal). HSE06's is over 2.5."}]}]}